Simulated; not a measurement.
{"formula": "MgIrPd2B", "space_group": "P4/mmm", "property": "electric field gradients and quadrupole couplings", "method": {"name": "r²SCAN", "program": "our DFT code", "known_error": "These runs use's own PAW data, which differ from the ground state's."}, "notes": ["The gradients are for atoms at rest. Vzz is the tensor's principal value of largest size. A coupling is the size of eQVzz/h, for the isotope's tabulated quadrupole moment Q (Stone, IAEA, INDC(NDS)-0833, 2021).", "Spin–orbit coupling is left out, which can move the gradients at and beside Ir. In our tests it moved some heavy elements' by next to nothing, and Bi's in Bi₂Se₃ by over half."], "caution": "Some of these results are doubtful; see the notes after them.", "values": {"sites": {"Mg": {"Vzz_1e21_V_per_m2": 0.87, "asymmetry": 0.0, "isotope": "25Mg", "quadrupole_coupling_size_MHz": 4.2, "highest_NQR_line_MHz": 1.26}, "Ir": {"Vzz_1e21_V_per_m2": -22.7, "asymmetry": 0.0, "Vzz_axis": "along c (towards a neighbouring B)", "isotope": "191Ir", "quadrupole_coupling_size_MHz": 449, "highest_NQR_line_MHz": 224}, "Pd": {"Vzz_1e21_V_per_m2": 2.88, "asymmetry": 0.26, "isotope": "105Pd", "quadrupole_coupling_size_MHz": 45.9, "highest_NQR_line_MHz": 13.6}, "B": {"Vzz_1e21_V_per_m2": -0.69, "asymmetry": 0.0, "isotope": "11B", "quadrupole_coupling_size_MHz": 0.68, "highest_NQR_line_MHz": 0.34}}}, "structure": {"cell": {"a": 4.161, "c": 4.065}, "sites": [["Mg", "1a", 0, 0, 0], ["Ir", "1c", 0.5, 0.5, 0], ["Pd", "2e", 0, 0.5, 0.5], ["B", "1d", 0.5, 0.5, 0.5]], "relaxed_in": "r²SCAN", "starting_structure": "a calculated one from the Alexandria database"}, "ground_state": {"method": "r²SCAN", "program": "our DFT code", "energy_above_hull_meV_per_atom": 97, "magnetic_order": "none"}, "notes_on_the_results": {"notes": ["By Löwdin's projections in our DFT code, Ir's d orbitals hold 8.21 electrons, and dxy + dx²−y² − (dxz + dyz)/2 − dz² is +0.49, with z along the axis of Vzz. These counts move charge from anions to cations, so they compare only between sites with like neighbours, and to about 0.03 electron. A positive imbalance makes Vzz more positive, but uneven p orbitals, which aren't counted, often outweigh it.", "The gradient at Pd is what is left of large parts that cancel. In our repeats of gradients over 0.3 × 10²¹ V/m² that passed our other checks, our DFT code's and VASP's sizes differed by over a quarter at 3 of 36 sites of Pd.", "The gradient at Ir is less sure than the known error says.", "At Mg, Pd and B, a coarser mesh of k-points may change the gradient by up to a quarter, or by 0.04 × 10²¹ V/m² where it is small."]}, "run_times": {"this_property": ["Our DFT code, r²SCAN single point with electric field gradients (5 atoms, 5,488 k-points): 25 s on 4 vCPUs (Intel Xeon).", "Our DFT code, r²SCAN single point with electric field gradients on a coarser k-mesh as a check (5 atoms, 2,560 k-points): 28 s on 4 vCPUs (Intel Xeon).", "Our DFT code, r²SCAN single point (5 atoms, 1,152 k-points): 7 s on 4 vCPUs (AMD EPYC).", "Together these used 4.0 vCPU-minutes."]}}